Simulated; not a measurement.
{"formula": "Cu2CdGeSe3S", "space_group": "Cm", "property": "point defect", "of": {"defect": "In on Cd's site"}, "method": {"name": "r²SCAN supercell at one k-point, searched from several starting structures in PBEsol, corrected for its size, and set against HSE06's band edges", "program": "VASP 6.6.1, with our DFT code for the band edges and the permittivity, and pydefect 0.10.1 for the correction"}, "notes": ["Charges from +1 to −3 were calculated, in a supercell of 48 atoms whose images lie 10.5 Å apart. There, at one mean-value k-point, away from Γ, VASP relaxed 19 defect structures with PBEsol, and then, with r²SCAN, the best at each charge that the defect held. A relaxation stops, often at its first step in the second functional, once it is predicted to gain under 4 meV more in the first or 8 meV in the second, and that gain is counted. One that runs out of steps may have up to 50 meV left. The size correction (after Kumagai and Oba) uses a static permittivity of 11.6 to 12.0 by axis, from our DFT code's perturbation theory with r²SCAN. That functional gives this crystal a direct gap of only 0.30 eV, so the permittivity is a rough one, from a coarse k-mesh that avoids the points of high symmetry.", "Only the nearest neighbours are listed, so longer bonds may be left out.", "The remaining notes are on the crystal's structure and ground state.", "r²SCAN puts Cu's and Ag's filled d levels too high, so such a compound's gap is typically 0.6 to 1.1 eV too narrow, and can close."], "caution": "Some of these results are doubtful; see the notes after them.", "structure": {"cell": {"a": 8.054, "b": 8.074, "c": 6.76, "beta": 126.05}, "sites": [["Cu", "4b", 0, 0.2356, 0], ["Cd", "2a", 0.4869, 0, 0.4781], ["Ge", "2a", 0.9993, 0, 0.4831], ["Se", "2a", 0.6307, 0, 0.2102], ["Se", "4b", 0.1311, 0.2315, 0.757], ["S", "2a", 0.0929, 0, 0.2239]], "relaxed_in": "r²SCAN", "starting_structure": "a calculated one from the Open Quantum Materials Database"}, "values": {"host_band_gap_eV": 1.02, "stable_charges": [1, 0], "transition_levels": [{"charges": "+1/0", "above_valence_band_eV": 1.01, "below_conduction_band_eV": 0.01, "kind": "shallow donor"}], "formation_energy_with_fermi_level_at_valence_band_top_eV": {"+1": -0.23, "0": 0.78}, "formation_energy_with_fermi_level_in_mid_gap_eV": 0.28, "growth_for_these_energies": {"favours_the_defect": "most", "chemical_potentials_from_elements_at_0_K_eV": {"In": -1.17, "Cd": -1.05}, "in_equilibrium_with": ["the phases into which the crystal would decompose, in its place", "solid CdSe from the Materials Project", "solid GeSe₂ from the Materials Project", "solid InGeSe₃ from OQMD"]}}, "ground_state": {"method": "r²SCAN", "program": "our DFT code", "energy_above_hull_meV_per_atom": 9, "magnetic_order": "none"}, "notes_on_the_results": {"notes": ["Aligned by the mean electrostatic potential, HSE06's valence-band top lies 0.56 eV below r²SCAN's, and its conduction-band bottom 0.15 eV above r²SCAN's, whose gap is 0.31 eV with the supercell's settings. Unless it is said below, a deep level stays put while those edges move, so its depth changes by that edge's shift.", "The level (+1/0) is shallow: no deeper state of its electron was found by a search that began in PBEsol, and a hydrogen-like model with a calculated band mass of 0.1 free-electron masses binds it by roughly 0.01 eV.", "At a charge of +1, it has 1 S at 2.53 Å and 3 Se at 2.61 Å, where Cd had 1 S at 2.57 Å and 3 Se at 2.65 Å.", "These energies put the crystal 9 meV per atom above its competing phases of other formulas, which is within the functional's error, so it is taken as level with them, which narrows the chemical potentials' range or fixes them.", "With the Fermi level at the valence-band top, the formation energy is 2.71 eV at a charge of −1. By these runs that charge is never stable, and in a larger cell the defect may not keep it.", "With the Fermi level less than 0.23 eV above the valence-band top its energy is below zero, so it would form until it had pushed the Fermi level back."], "on_the_method": {"known_error": "Twenty donors' levels were 0.15 eV from measured ones on average, but the seven deeper than 0.1 eV were 0.4 off and the worst 1.4; formation energies were 0.5 eV off for Schottky and Frenkel pairs, nearly all in halides, and a like calculation of neutral oxygen vacancies was 0.8 eV off."}}, "run_times": {"this_property": ["Our DFT code, r²SCAN single point (8 atoms, 60 k-points): 16 s on 4 vCPUs (Intel Xeon Platinum 8175M).", "Our DFT code, HSE06 single point with band energies (8 atoms, 80 k-points, bands at 1 k-point): 80 s on 16 vCPUs (AMD EPYC).", "Our DFT code, r²SCAN single point with band energies (8 atoms, 5×5×5 k-mesh, bands at 4 k-points): 15 s on 4 vCPUs (AMD EPYC).", "Our DFT code, r²SCAN DFPT permittivity and Born charges with their ground state (8 atoms, 48 k-points): 2.5 min on 16 vCPUs (AMD EPYC).", "Our DFT code, r²SCAN DFPT Γ-point phonons with their ground state (8 atoms, 48 k-points): 15 min on 16 vCPUs (AMD EPYC).", "pydefect, finite-size charge corrections, 19 runs: 2 to 3 s each on 4 vCPUs (AMD EPYC), summing to 42 s.", "Its runs, timed or not, include those on the perfect crystal, and any on an element, but not those behind its hull of competing phases."]}}